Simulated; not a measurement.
{"formula": "CaMn3Al9", "space_group": "C2/m", "property": "magnetic ground state among collinear orders", "method": {"name": "r²SCAN", "program": "dft", "known_error": "On metals of V to Ni other than oxides and halides in our tests, it told rightly whether a magnet has a net moment or is an antiferromagnet in 82 of 96, made strong magnets' net moments 14% too large on average, and gave moments to 13 of 22 that have no magnetic order. Its competing phases and elements may have used any of our builds. Put on one zero, their energies agreed within 0.13 meV per atom in nine of ten, but about one magnetic run in fifty ended in another state."}, "notes": ["The moments are spins alone, and a site's is that within a sphere whose radius is about 0.4 of its atom's shortest bond.", "A label such as Mn1 counts that element's sites, in the structure's order.", "Plain r²SCAN's moments in the antiferromagnetic metals that we tested were about right where the measured ones are large, but 1 to 2 μB too high where those are about 2 μB or less. Plain r²SCAN also gives moments, small or large, to many metals that have no magnetic order."], "caution": "Some of these results are doubtful; see the notes after them.", "values": {"magnetic_order": "antiferromagnetic", "kind_of_order_is_decided_in_this_method": true, "net_moment_μB_per_formula_unit": 0.0, "site_moments_μB": {"Mn1": [2.73, -2.73], "Mn2": [2.83, -2.83], "Al1": [0.05, -0.05]}, "list_of_orders": [{"order": "parallel spins", "energy_meV_per_magnetic_atom": 0}, {"order": "the ground state's order (spins opposed in all of the Mn2–Mn2 pairs at 2.61 Å, all of the Mn1–Mn2 pairs at 4.48 Å and none of the Mn2–Mn2 pairs at 6.31 Å)", "energy_meV_per_magnetic_atom": 4.3}, {"order": "spins opposed in none of the Mn2–Mn2 pairs at 2.61 Å, all of the Mn1–Mn2 pairs at 4.48 Å and none of the Mn2–Mn2 pairs at 6.31 Å", "energy_meV_per_magnetic_atom": 13.2}]}, "structure": {"cell": {"a": 5.136, "b": 12.822, "c": 6.805, "beta": 111.55}, "sites": [["Ca", "2a", 0, 0, 0], ["Mn", "2d", 0, 0.5, 0.5], ["Mn", "4e", 0.25, 0.25, 0], ["Al", "2c", 0, 0, 0.5], ["Al", "8j", 0.0983, 0.3865, 0.2187], ["Al", "8j", 0.1784, 0.1756, 0.3427]], "relaxed_in": "r²SCAN", "starting_structure": "a calculated one from the Materials Project"}, "ground_state": {"method": "r²SCAN", "program": "dft", "energy_above_hull_meV_per_atom": 3}, "notes_on_the_results": {"notes": ["By their coarse meshes of k-points, the list's energies can be several meV off.", "Spins are opposed in all of the Mn2–Mn2 pairs at 2.57 Å.", "This is the lowest state found from 14 collinear starts. The list's distances and energies, per Mn, are from rougher runs with fewer k-points, on the structure relaxed from parallel spins. With the two compared states relaxed and with the full k-points, this state lies 13.2 meV per Mn below parallel spins. The list leaves out further states, from +14.9 up.", "This order ends lower than in the list, after a relaxation that strains the crystal by up to 1.5% and shifts atoms by up to 0.05 Å."]}}